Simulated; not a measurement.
{"formula": "Sc2ZrCu3", "space_group": "Cmmm", "property": "magnetic ground state among collinear orders", "method": {"name": "r²SCAN", "program": "dft", "known_error": "On metals with no moment on V to Ni or in an f shell in our tests, it told rightly whether a magnet has a net moment or is an antiferromagnet in 4 of 7, gave moments to 7 of 18 that have no magnetic order, and made weak magnets' moments several times too large. Its competing phases and elements may have used any of our builds. Put on one zero, their energies agreed within 0.13 meV per atom in nine of ten, but about one magnetic run in fifty ended in another state."}, "notes": ["The moments are spins alone, and a site's is that within a sphere whose radius is about 0.4 of its atom's shortest bond.", "A label such as Cu1 counts that element's sites, in the structure's order."], "caution": "Some of these results are doubtful; see the notes after them.", "values": {"magnetic_order": "antiferromagnetic", "kind_of_order_is_decided_in_this_method": true, "net_moment_μB_per_formula_unit": 0.0, "site_moments_μB": {"Zr": [0.27, -0.27], "Cu1": [0.04, -0.04]}, "list_of_orders": [{"order": "the ground state's order (spins opposed in none of the Zr–Zr pairs at 4.62 Å and all at 7.30 Å)", "energy_meV_per_magnetic_atom": -5.3}, {"order": "spins opposed in all of the Zr–Zr pairs at 4.62 Å and half at 7.30 Å", "energy_meV_per_magnetic_atom": -3.8}, {"order": "parallel spins", "energy_meV_per_magnetic_atom": 0}, {"order": "no moments", "energy_meV_per_magnetic_atom": 6.2}]}, "structure": {"cell": {"a": 4.618, "b": 13.814, "c": 3.216}, "sites": [["Sc", "4i", 0, 0.3323, 0], ["Zr", "2a", 0, 0, 0], ["Cu", "2c", 0.5, 0, 0.5], ["Cu", "4j", 0, 0.1666, 0.5]], "relaxed_in": "r²SCAN", "starting_structure": "a calculated one from the Alexandria database"}, "ground_state": {"method": "r²SCAN", "program": "dft", "energy_above_hull_meV_per_atom": 31}, "notes_on_the_results": {"notes": ["By their coarse meshes of k-points, the list's energies can be several meV off.", "Another structure of this formula, one from Alexandria in space group P4/mmm, lies 7 meV per atom below the crystal.", "Spins are parallel out to 6.43 Å, and opposed in all of the Zr–Zr pairs at 7.28 Å and in none at 7.92 Å. The spins form alternating (010) layers, 6.9 Å apart. DFT often gives a metal weak moments that the real one lacks, so this one's may not be real.", "This is the lowest state found from eight collinear starts. The list's distances and energies, per Zr, are from rougher runs with fewer k-points, on the structure relaxed from parallel spins. With the two compared states relaxed and with the full k-points, this state lies 4.2 meV per Zr below parallel spins."]}}